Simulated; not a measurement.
{"formula": "NbCrRuZn", "space_group": "F-43m", "property": "orbital make-up of the electronic states", "method": {"name": "r²SCAN, with Löwdin's projections of the states", "program": "our DFT code", "known_error": "In our tests on 61 crystals, our DFT code and VASP agreed within 0.05 eV on a centre and 1 point on a share nine times in ten, but another choice of orbitals often changes a share by 10 to 60% of itself, and typically moves a centre by 0.1 eV, or by 0.3 for an early metal's d and 0.7 for a metal's p."}, "notes": ["Our DFT code projects the states on free atoms' orbitals, made orthogonal by Löwdin's method, and our own script averages over energy, so counts and shares are approximate.", "A shell's centre is the mean energy of the middle 80% of its filled states, over all its element's atoms, and its marks are the means around their 10% and 90% points. Its count includes its share of the bonds, so a formally empty shell has one too.", "In our tests against measurement (in arXiv:1505.05245 and arXiv:2007.11150), r²SCAN put the d states of Zn and Cd 1.6 to 3.2 eV too high.", "Energies are from the Fermi level, and states are counted down to −12 eV, or −17 for Nb 4d, Cr 3d and Zn 3d. A shell may have gaps between its marks, so its centre is a mean and needn't be a level. Weight in a distant band can pull a mark far out, and the centre too.", "Densities of states are of both spins, and are converged to about 5%, except beside narrow peaks and in dips. Those at the Fermi level are averaged over about 0.1 eV, so beside a steep edge they take in its tail.", "The rest of the states lies in shells that aren't named, such as most elements' outer s, or in no orbital, as between the atoms. Most metals' empty p shells aren't projected on, so their neighbours' counts and shares take in part of that weight.", "The remaining notes are on the crystal's structure and ground state.", "r²SCAN puts the magnetic metals Cr, Fe and Co too low in energy beside many of their compounds, so one that has been made can seem unstable, most of all where that element is among its competing phases.", "r²SCAN can give a metal moments that are too large, or that the real one lacks, and can choose the wrong order."], "values": {"filled_shells": {"Nb 4d": {"electrons_per_atom": 4.4, "centre_eV": -2.93, "lower_mark_eV": -5.3, "upper_mark_eV": -1.2}, "Cr 3d": {"electrons_per_atom": 5.0, "centre_eV": -2.59, "lower_mark_eV": -4.5, "upper_mark_eV": -1.2}, "Ru 4d": {"electrons_per_atom": 7.5, "centre_eV": -2.82, "lower_mark_eV": -4.8, "upper_mark_eV": -1.4}, "Zn 3d": {"electrons_per_atom": 9.9, "centre_eV": -7.37, "lower_mark_eV": -7.5, "upper_mark_eV": -7.0}}, "states_at_the_fermi_level_per_eV_per_atom": 0.051, "mean_states_per_eV_per_atom_in_ranges_from_the_fermi_level": {"−1.5 to 0 eV": 0.55, "−0.3 to 0 eV": 0.028, "0 to 0.3 eV": 0.24, "0 to 1.5 eV": 0.85}, "shares_at_the_fermi_level_percent": {"Cr 3d": 38, "Nb 4d": 33, "Ru 4d": 13, "Zn 3d": 1, "the rest": 16}, "states_at_the_fermi_level_per_eV_per_atom_of_its_element": {"Nb 4d": 0.067, "Cr 3d": 0.077, "Ru 4d": 0.026, "Zn 3d": 0.002}}, "structure": {"cell": {"a": 6.159}, "sites": [["Nb", "4a", 0, 0, 0], ["Cr", "4c", 0.25, 0.25, 0.25], ["Ru", "4d", 0.75, 0.75, 0.75], ["Zn", "4b", 0.5, 0.5, 0.5]], "relaxed_in": "r²SCAN", "starting_structure": "a calculated one from the Open Quantum Materials Database"}, "ground_state": {"method": "r²SCAN", "program": "our DFT code", "energy_above_hull_meV_per_atom": 25, "magnetic_order": "ferromagnetic"}, "notes_on_the_results": {"notes": ["Within 1.5 eV of the Fermi level the density of states, per eV and atom and averaged over about 0.1 eV, is highest (1.34) at +1.10 eV. Within 1.5 eV of the Fermi level it is lowest (0.026) at −0.10 eV."]}, "run_times": {"this_property": ["Our DFT code, r²SCAN single point with density of states (4 atoms, 10×10×10 k-mesh, 18×18×18 k-mesh for the density of states, spin-polarised): 47 s on 4 vCPUs (AMD EPYC)."]}}